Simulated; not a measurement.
{"formula": "CaPd3S4", "space_group": "Pm-3n", "property": "relaxed structure and formation energy", "method": {"name": "r²SCAN", "program": "dft", "known_error": "On compounds other than oxides and halides in our tests, it missed measured formation enthalpies by 0.06 eV per atom and volumes by 1.6% on average. Its competing phases and elements may have used any of our builds. Put on one zero, their energies agreed within 0.13 meV per atom in nine of ten, but about one magnetic run in fifty ended in another state."}, "notes": ["A learned potential took the relaxation's first steps, and DFT finished it. No distortion of lower symmetry was looked for, except any that an order of spins or orbitals brings, so the crystal may be unstable against one.", "The hull is built from a list of measured and predicted phases of these elements, in the same method. Most of those were relaxed by a learned potential and then loosely by DFT, which in a few left the potential's cell as it was.", "In our tests the cohesive energies of 22 transition metals missed by 0.4 eV per atom on average, and a compound carries its elements' errors in proportion.", "Our list of phases has no other structure of this formula, so none was compared."], "caution": "Some of these results are doubtful; see the notes after them.", "structure": {"cell": {"a": 6.662}, "sites": [["Ca", "2a", 0, 0, 0], ["Pd", "6c", 0.25, 0, 0.5], ["S", "8e", 0.25, 0.25, 0.25]], "relaxed_in": "r²SCAN", "before_relaxation": {"source": "a calculated one from the Open Quantum Materials Database", "space_group": "Pm-3n", "cell": {"a": 6.7}, "sites": [["Ca", "2a", 0, 0, 0], ["Pd", "6c", 0.25, 0, 0.5], ["S", "8e", 0.25, 0.25, 0.25]]}}, "values": {"formation_energy_eV_per_atom": -0.934, "energy_above_hull_meV_per_atom": 31, "cohesive_energy_eV_per_atom": 4.21, "band_gap_eV": 0.0, "states_at_fermi_level_per_eV_per_atom": 0.04, "unenhanced_sommerfeld_coefficient_mJ_per_K2_per_mol_of_atoms": 0.09, "density_g_per_cm3": 5.48, "volume_Å3_per_atom": 18.48, "magnetic_order": "none", "dimensions_of_bonding": 3, "is_polar": false, "nearest_neighbours_Å": {"Pd–S": 2.36, "Ca–S": 2.88}, "neighbours": {"Ca": "8 S at 2.88 Å [CaS₈ cube]", "Pd": "4 S at 2.36 Å [PdS₄ square]", "S": "3 Pd at 2.36 Å and 2 Ca at 2.88 Å"}, "shortest_distances_of_other_pairs_Å": {"Pd–Pd": 3.33, "Ca–Pd": 3.72}, "lowest_mixture_of_other_formulas": [{"formula": "PdS", "space_group": "P4_2/m", "share_of_atoms": 0.75, "formation_energy_eV_per_atom": -0.467, "structure_is_from": "the Materials Project"}, {"formula": "CaS", "space_group": "Fm-3m", "share_of_atoms": 0.25, "formation_energy_eV_per_atom": -2.461, "structure_is_from": "the Materials Project"}], "energy_above_that_mixture_meV_per_atom": 31}, "notes_on_the_results": {"notes": ["The states at the Fermi level are averaged over about 0.1 eV. Its bands overlap so little that this average may be what gives it most of them, so they and the Sommerfeld coefficient are only rough.", "Through its 8 S, Ca shares edges with 12 Pd, and corners with 8 Ca. Through its 4 S, Pd shares edges with 4 Ca, and corners with 8 Pd (Pd–S–Pd 120°).", "The formation energy is relative to fcc Ca, fcc Pd (ferromagnetic in r²SCAN, unlike the real metal; the moments lower that metal by about 10 meV per Pd atom) and orthorhombic S₈.", "No moments survive from a start with parallel spins.", "Any gap is under 0.05 eV, as the valence and conduction bands touch or nearly do.", "Its bands, in r²SCAN, touch or overlap only slightly, and that functional can close a real gap."]}, "run_times": {"relaxation_and_ground_state": ["The learned potential PET-MAD, first guess at the structure, which DFT may not use (16 atoms): 35 s on 4 vCPUs (AMD EPYC).", "r²SCAN single point, 4 runs (16 atoms): from 8 s (54 k-points, light settings) to 14 s (54 k-points, spin-polarised, light settings) on 4 vCPUs (AMD EPYC), summing to 47 s.", "r²SCAN relaxation (16 atoms, 54 k-points, 5 steps): 14 s on 4 vCPUs (AMD EPYC).", "r²SCAN single point with band energies, 4 runs (16 atoms, 5×5×5 k-mesh): from 11 s (bands at 9 k-points) to 23 s (bands at 37 k-points) on 4 vCPUs (AMD EPYC), summing to 70 s.", "r²SCAN single point with band energies, 2 runs (16 atoms, 5×5×5 k-mesh): 10 s (bands at 46 k-points) and 17 s (bands at 121 k-points) on 16 vCPUs (AMD EPYC).", "Together these used 18 vCPU-minutes."]}}